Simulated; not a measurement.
{"formula": "BaIr2In9", "space_group": "P6/mmm", "property": "surface energy and work function", "of": {"face": "(0 0 0 1)", "terminations": ["6 In, with BaIr2In3 at 2.16 Å beneath it as cut", "BaIr2In3, with 6 In at 2.16 Å beneath it as cut"]}, "method": {"name": "r²SCAN on a slab", "program": "dft", "known_error": "In our r²SCAN tests, work functions were 0.2 eV too low on average and up to 0.7 (37 faces of 16 crystals), and five elements' mean surface energies within 21% of measurement; compounds' are untested."}, "notes": ["The surface stress is rough: in our test on one face of a metal, it went from 0.8 to 1.9 N/m with the mesh and the thickness.", "The cut breaks 17.4 In–In (3.18 Å), 8.7 Ba–In (3.87 Å), 8.7 Ir–In (2.91 Å) and 1.5 Ba–Ba (4.33 Å) bonds per nm², for the two new faces together.", "The slab's two sides differ, so its energy and stress are their means, and any pair of numbers is in the order of the terminations.", "The slab is bare and stoichiometric. A learned potential (PET-OMat) chose its cut and starting positions, from which r²SCAN relaxed it, with its middle held. A reconstruction may have been missed, and no other thickness was tried.", "The values leave out spin–orbit coupling."], "values": {"mean_surface_energy_J_per_m2": 0.8, "work_function_eV": [4.33, 3.74], "mean_tensile_surface_stress_averaged_over_directions_N_per_m": 1.4, "outer_atoms_move_out_from_slab_middle_A": [{"In": 0.18}, {"Ba": -0.24, "Ir": -0.26, "In": 0.32}]}, "structure": {"cell": {"a": 8.92, "c": 4.33}, "sites": [["Ba", "1a", 0, 0, 0], ["Ir", "2c", "1/3", "2/3", 0], ["In", "3f", 0.5, 0, 0], ["In", "6m", 0.2075, 0.415, 0.5]], "relaxed_in": "r²SCAN", "starting_structure": "a measured one from the Crystallography Open Database", "slab": {"atoms": 36, "thickness_A": 13.0, "surface_cell": {"a": 8.92, "b": 8.92, "gamma": 120.0}}}, "ground_state": {"method": "r²SCAN", "program": "dft", "energy_above_hull_meV_per_atom": 0, "magnetic_order": "none"}, "notes_on_the_results": {"notes": ["Another cut of this face gives 0.89 J/m², as the mean of its two sides.", "Another cut of this face gives 0.83 J/m²."]}, "run_times": {"this_property": ["The learned potential PET-OMat, first guess at the structure, which DFT may not use (12 atoms): 11 s on 4 vCPUs (AMD EPYC).", "The learned potential PET-OMat, screening and relaxations of candidate slabs, 4 runs (at most 112 atoms): from 75 s (1 face) to 6.2 min (9 faces) on 16 vCPUs, summing to 10 min.", "r²SCAN relaxation in a fixed cell, 7 runs (cell with vacuum): from 30 s (36 atoms, 25 k-points, 5 steps) to 3.2 min (48 atoms, 25 k-points, 6 steps) on 16 vCPUs (AMD EPYC), summing to 11 min.", "r²SCAN single point, 11 runs: from 14 s (12 atoms, 735 k-points) to 2.6 min (48 atoms, 49 k-points, cell with vacuum) on 16 vCPUs (AMD EPYC), summing to 10 min.", "Together these used 8.4 vCPU-hours.", "These runs were for 7 cuts of its faces together."]}}